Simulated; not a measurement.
{"formula": "K2UTiTe4", "space_group": "P2/m", "property": "magnetic ground state among collinear orders", "method": {"name": "r²SCAN+rVV10", "program": "dft", "known_error": "On compounds of Ce, Yb and the actinides in our tests, it told rightly whether a magnet has a net moment or is an antiferromagnet in 29 of 41, and gave moments to 30 of 43 that have no magnetic order. Its competing phases and elements may have used any of our builds. Put on one zero, their energies agreed within 0.13 meV per atom in nine of ten, but about one magnetic run in fifty ended in another state."}, "notes": ["The moments are spins alone, and a site's is that within a sphere whose radius is about 0.4 of its atom's shortest bond.", "A label such as Te1 counts that element's sites, in the structure's order.", "The values with spin–orbit coupling rest on a further run, with no atom moved and the spins started along c. All the others leave it out. A small change in an actinide's spin doesn't show that the coupling matters little.", "A partly filled 5f shell has several states in r²SCAN, and a calculation can end in one that is up to 0.1 eV per atom above the lowest, with another gap and another ranking of the magnetic orders.", "The moments on uranium are the spins alone, without the orbital moment, which opposes the spin and is usually as large or larger. The real moments on uranium, and their order, may be quite different, or they may vanish."], "caution": "Some of these results are doubtful; see the notes after them.", "structure": {"cell": {"a": 7.454, "b": 4.398, "c": 8.52, "beta": 107.52}, "sites": [["K", "1a", 0, 0, 0], ["K", "1e", 0.5, 0.5, 0], ["U", "1f", 0, 0.5, 0.5], ["Ti", "1g", 0.5, 0, 0.5], ["Te", "2m", 0.2519, 0, 0.7127], ["Te", "2n", 0.2828, 0.5, 0.302]], "relaxed_in": "r²SCAN+rVV10", "starting_structure": "a calculated one from the Alexandria database"}, "values": {"magnetic_order": "ferromagnetic", "kind_of_order_is_decided_in_this_method": false, "net_moment_μB_per_formula_unit": 4.0, "magnetisation_T": 0.18, "site_moments_μB": {"U": 2.49, "Ti": 1.32, "Te1": -0.05, "Te2": -0.08}, "with_spin_orbit": {"sizes_of_spin_moments_μB": {"U": 2.35, "Ti": 1.34}, "net_spin_moment_μB_per_formula_unit": 3.91}, "without_it_on_the_same_k_points": {"sizes_of_spin_moments_μB": {"U": 2.49, "Ti": 1.32}, "net_spin_moment_μB_per_formula_unit": 4.0}, "list_of_orders_from_another_structure_or_filling": [{"order": "spins opposed in none of the Ti–U pairs at 4.33 Å, none of the U–U pairs at 4.37 Å and all of the Ti–U pairs at 8.52 Å", "energy_meV_per_magnetic_atom": -0.1}, {"order": "spins opposed in none of the Ti–U pairs at 4.33 Å, none of the U–U pairs at 4.37 Å and half of the Ti–U pairs at 8.52 Å", "energy_meV_per_magnetic_atom": 0.0}, {"order": "parallel spins", "energy_meV_per_magnetic_atom": 0}, {"order": "spins opposed in all of the Ti–U pairs at 4.33 Å, none of the U–U pairs at 4.37 Å and none of the Ti–U pairs at 8.52 Å", "energy_meV_per_magnetic_atom": 79}, {"order": "Ti opposed to U (spins opposed in all of the Ti–U pairs at 4.33 Å, none of the U–U pairs at 4.37 Å and all of the Ti–U pairs at 8.52 Å)", "energy_meV_per_magnetic_atom": 95}]}, "ground_state": {"method": "r²SCAN+rVV10", "program": "dft", "energy_above_hull_meV_per_atom": 14}, "notes_on_the_results": {"notes": ["By their coarse meshes of k-points, the list's energies can be several meV off.", "The runs in the list of orders had another structure, spin state or filling of the orbitals than the ground state, so their energies don't measure the coupling of its spins.", "The magnetic order is undecided, since an order that lay near or below parallel spins in rougher runs has no final run on this structure. The values are for the lowest that has one.", "This is the lowest state found from 12 collinear starts. The list's distances and energies, per U or Ti atom, are from rougher runs with fewer k-points, on the structure to which parallel spins first relaxed. With the two compared states relaxed and with the full k-points, the best other state (spins opposed in 1/4 of the Ti–U pairs at 4.33 Å, half of U–U at 4.37 Å and 1/4 of Ti–U at 8.52 Å) lies 26 meV per U or Ti atom higher. The list leaves out further states, from +2.5 up.", "Parallel spins gain 28 meV per U or Ti atom in another structure, to which an opposed order led. Much of that gain may come from another filling of the f orbitals, and not from the atoms' moves.", "Another order, which lay 0.1 meV per U or Ti atom below parallel spins in the rougher runs, has no final run on this state's structure. So their lead may be smaller.", "Calculated moments can open a gap as narrow as this crystal's in one that is really a metal, as r²SCAN's do in TaSe₂, though a real gap may also be wider."]}}